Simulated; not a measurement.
{"formula": "FePd5", "space_group": "P-62m", "property": "plasma frequency and Fermi velocity", "method": {"name": "r²SCAN", "program": "The DFT code and BoltzTraP2 26.3.1", "known_error": "In our tests on 28 metals, its plasma frequencies missed the measured ones by 13% in the median and were mostly too high, most of all in the magnets Fe and FeSn, at 1.7 and 2.6 times the measured."}, "notes": ["BoltzTraP2 interpolated the bands from 440 irreducible k-points. The sums over the Fermi surface are at 300 K, without spin–orbit coupling. The plasma frequency is Drude's, unscreened. All electrons are taken to have one mean free path λ, which isn't calculated. Correlations that make electrons heavier are left out.", "These are the figures of the magnetic order that is given, and can change much with that order.", "The remaining notes are on the crystal's structure and ground state.", "r²SCAN puts the magnetic metals Cr, Fe and Co too low in energy beside many of their compounds, so one that has been made can seem unstable, most of all where that element is among its competing phases.", "r²SCAN can give a metal moments that are too large, or that the real one lacks, and can choose the wrong order."], "structure": {"cell": {"a": 4.758, "c": 4.468}, "sites": [["Fe", "1a", 0, 0, 0], ["Pd", "2c", "1/3", "2/3", 0], ["Pd", "3g", 0.329, 0, 0.5]], "relaxed_in": "r²SCAN", "starting_structure": "a calculated one from the Alexandria database"}, "values": {"plasma_frequency_eV": 4.86, "rms_fermi_velocity_1e5_m_per_s": 4.48, "resistivity_times_mean_free_path_1e-16_ohm_m2": 12.7, "lowest_plasma_frequency_eV": 4.54, "highest_plasma_frequency_eV": 5.02, "resistivity_times_mean_free_path_along_best_axis_1e-16_ohm_m2": 11.9, "resistivity_times_mean_free_path_along_worst_axis_1e-16_ohm_m2": 14.8, "spin_polarisation_of_current_percent": 54}, "ground_state": {"method": "r²SCAN", "program": "dft", "energy_above_hull_meV_per_atom": 28, "magnetic_order": "ferromagnetic"}, "notes_on_the_results": {"notes": ["The plasma frequency is 5.02 eV in the ab plane and 4.54 along c, with a root mean square of 4.86.", "The resistivity times λ is 11.9 × 10⁻¹⁶ Ω m² in the ab plane and 14.8 along c, with a harmonic mean of 12.7.", "The mean plasma frequency is 4.26 eV for the majority spin and 2.34 eV for the minority spin, which add in squares. In these sums the two spins have 0.13 and 0.53 states per eV and atom, with root-mean-square velocities of 8.77 and 2.41 × 10⁵ m/s. With one relaxation time, the current's spin polarisation is 54%, in favour of the majority spin.", "The remaining notes are on the crystal's structure and ground state.", "The crystal lies 28 meV per atom above another structure of this formula, one from Alexandria in space group Cmmm."]}, "run_times": {"this_property": ["r²SCAN single point with band energies (6 atoms, 11×11×11 k-mesh, bands at 84 k-points, spin-polarised): 48 s on 4 vCPUs (AMD EPYC).", "r²SCAN single point with band energies, 4 runs (6 atoms, 11×11×11 k-mesh, spin-polarised): from 22 s (bands at 192 k-points) to 26 s (bands at 320 k-points) on 16 vCPUs (AMD EPYC), summing to 99 s.", "BoltzTraP2, band interpolation and Boltzmann transport, 3 runs (6 atoms, 10 bands): from 23 s (192 irreducible k-points) to 34 s (84 irreducible k-points) on 4 vCPUs (Intel Xeon), summing to 83 s.", "Together these used 35 vCPU-minutes."]}}